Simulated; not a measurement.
{"formula": "ZrF4", "space_group": "P4_2/m", "property": "electric field gradients and quadrupole couplings", "method": {"name": "r²SCAN", "program": "dft", "known_error": "In our tests on 74 crystals, 83 quadrupole couplings of various elements lay typically 10% from the measured ones, and within 25% four times in five, though small ones can be far off."}, "notes": ["The gradients are for atoms at rest. Vzz is the tensor's principal value of largest size. A coupling is the size of eQVzz/h, for the isotope's tabulated quadrupole moment Q (Stone, IAEA, INDC(NDS)-0833, 2021). A site's number counts its element's sites in the structure's order.", "The remaining notes are on the crystal's structure and ground state.", "The gap of a halide in r²SCAN is typically 25 to 35% too narrow, by our tests."], "values": {"sites": {"Zr": {"Vzz_1e21_V_per_m2": -4.23, "asymmetry": 0.8, "Vzz_axis": "towards a neighbouring F", "isotope": "91Zr", "quadrupole_coupling_size_MHz": 18.0, "highest_NQR_line_MHz": 4.92}, "F1": {"Vzz_1e21_V_per_m2": 10.8, "asymmetry": 0.51}, "F2": {"Vzz_1e21_V_per_m2": 6.0, "asymmetry": 0.12}, "F3": {"Vzz_1e21_V_per_m2": 6.81, "asymmetry": 0.66}, "F4": {"Vzz_1e21_V_per_m2": 9.79, "asymmetry": 0.48}, "F5": {"Vzz_1e21_V_per_m2": 10.1, "asymmetry": 0.18}, "F6": {"Vzz_1e21_V_per_m2": 10.0, "asymmetry": 0.53}}}, "structure": {"cell": {"a": 7.917, "c": 7.73}, "sites": [["Zr", "8k", 0.1804, 0.3173, 0.2301], ["F", "4i", 0, 0.5, 0.2982], ["F", "4j", 0.1646, 0.4617, 0], ["F", "4j", 0.2082, 0.1715, 0], ["F", "4j", 0.3188, 0.8046, 0], ["F", "8k", 0.0597, 0.7886, 0.1928], ["F", "8k", 0.2968, 0.5638, 0.2871]], "relaxed_in": "r²SCAN", "starting_structure": "a measured one from the Crystallography Open Database"}, "ground_state": {"method": "r²SCAN", "program": "dft", "energy_above_hull_meV_per_atom": 0, "magnetic_order": "none"}, "run_times": {"this_property": ["r²SCAN single point with electric field gradients (40 atoms, 96 k-points): 13 s on 16 vCPUs (AMD EPYC)."]}}